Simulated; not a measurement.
{"formula": "Al2P4S13", "space_group": "P-1", "property": "spin–orbit splittings at the band edges", "method": {"name": "r²SCAN with spin–orbit coupling", "program": "dft", "known_error": "In our tests on 11 semiconductors with no atom heavier than tellurium, r²SCAN's split-off energies were typically 5% under the measured ones (in Carrier and Wei, arXiv:cond-mat/0403409), while its gaps are usually too narrow, and its spin splittings have had only one test against measurement (Sakano et al., arXiv:1205.3005)."}, "notes": ["The bands, and so the gap, were made self-consistent with spin–orbit coupling, with no atom moved.", "The crystal has an inversion, which with time reversal keeps every level twofold, so no band's spins are split.", "Coordinates of k are in the reciprocal axes of the conventional cell.", "The remaining notes are on the crystal's structure and ground state.", "The gap in r²SCAN+rVV10 is typically 20 to 30% too narrow, by our tests."], "values": {"r²SCAN_gap_without_the_coupling_eV": 2.68, "r²SCAN_gap_with_the_coupling_eV": 2.68, "valence_top_at": "near k = (0.27, 0.07, −0.21)", "conduction_bottom_at": "near k = (0.25, 0.31, 0.04)", "valence_spin_splitting_meV": 0, "valence_spin_splitting_coefficient_α_eV_Å": 0, "conduction_spin_splitting_meV": 0, "conduction_spin_splitting_coefficient_α_eV_Å": 0}, "structure": {"cell": {"a": 9.139, "b": 9.699, "c": 11.618, "alpha": 72.67, "beta": 69.32, "gamma": 69.13}, "sites": [["Al", "2i", 0.0993, 0.0124, 0.108], ["Al", "2i", 0.3987, 0.4882, 0.3917], ["P", "2i", -0.0002, 0.7463, 0.109], ["P", "2i", 0.2627, 0.4284, 0.2231], ["P", "2i", 0.2752, 0.0646, 0.2494], ["P", "2i", 0.3711, 0.7657, 0.4754], ["S", "2i", 0.0222, 0.1743, 0.7432], ["S", "2i", 0.0338, 0.1416, 0.2771], ["S", "2i", 0.0737, 0.5092, 0.1326], ["S", "2i", 0.1578, 0.8466, 0.9592], ["S", "2i", 0.2035, 0.2003, 0.9439], ["S", "2i", 0.1816, 0.3863, 0.41], ["S", "2i", 0.1956, 0.704, 0.4554], ["S", "2i", 0.3494, 0.9983, 0.4166], ["S", "2i", 0.3672, 0.9082, 0.1442], ["S", "2i", 0.3999, 0.2313, 0.1473], ["S", "2i", 0.4149, 0.5558, 0.1675], ["S", "2i", 0.3846, 0.732, 0.6516], ["S", "2i", 0.4131, 0.3709, 0.616]], "relaxed_in": "r²SCAN+rVV10", "starting_structure": "a guess, made by putting other elements into another crystal's structure, and relaxing or resizing it with learned potentials"}, "ground_state": {"method": "r²SCAN+rVV10", "program": "dft", "energy_above_hull_meV_per_atom": 0, "magnetic_order": "none"}, "notes_on_the_results": {"notes": ["Without the coupling, neither edge is a threefold level that lies clear of the other bands, so no split-off energy is given."]}, "run_times": {"this_property": ["r²SCAN single point, 2 runs (38 atoms): 12 s (12 k-points) and 23 s (48 k-points) on 16 vCPUs (AMD EPYC).", "r²SCAN single point with band energies, 3 runs (38 atoms, 12 k-points): from 20 s (bands at 31 k-points) to 53 s (bands at 75 k-points) on 16 vCPUs (AMD EPYC), summing to 97 s.", "r²SCAN+SOC single point with band energies (38 atoms, 12 k-points, with a search for the band edges over many further k-points): 49 s on 16 vCPUs (AMD EPYC).", "Together these used 48 vCPU-minutes."]}}